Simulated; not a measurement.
{"formula": "Ca3GaAl", "space_group": "Cmcm", "property": "Bader charges", "method": {"name": "r²SCAN, with Bader's analysis of the density", "program": "our DFT code", "known_error": "In our tests on over 100 crystals, our DFT code's and VASP's mean charges of an element differed by 0.01 e in the median, and by about 0.3 e at most, in perchlorates, where our DFT code's match a calculation with all the electrons."}, "notes": ["Sites are numbered by element in the order of the structure's list, and are given only where an element's atoms differ by 0.05 e or more.", "A Bader charge is not an oxidation state: in a salt it's usually smaller, and in an alloy it also counts how the atoms share the space.", "Our own script averages the atoms' charges, and gives any maximum of the density on a bond between two like atoms of a non-metal or metalloid to those atoms.", "Electrons between the atoms, as in an electride, count as an atom's unless the density has a maximum there."], "values": {"mean_charges_e": {"Ca": 1.21, "Ga": -1.83, "Al": -1.8}, "charges_of_unlike_sites_e": {"Ca1": 1.18, "Ca2": 1.29, "Ca3": 1.17}, "mean_basin_volumes_Å3": {"Ca": 17.8, "Ga": 43.7, "Al": 45.2}}, "structure": {"cell": {"a": 5.213, "b": 20.966, "c": 5.205}, "sites": [["Ca", "4c", 0, 0.0745, 0.25], ["Ca", "4c", 0, 0.2498, 0.25], ["Ca", "4c", 0, 0.4248, 0.25], ["Ga", "4c", 0, 0.66, 0.25], ["Al", "4c", 0, 0.8396, 0.25]], "relaxed_in": "r²SCAN", "starting_structure": "a calculated one from the Alexandria database"}, "ground_state": {"method": "r²SCAN", "program": "our DFT code", "energy_above_hull_meV_per_atom": 81, "magnetic_order": "none"}, "run_times": {"this_property": ["Our DFT code, r²SCAN single point with Bader charges (10 atoms, 320 k-points): 26 s on 4 vCPUs (AMD EPYC)."]}}